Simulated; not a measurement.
{"formula": "Zn4P6N12S", "space_group": "I-43m", "property": "point defect", "of": {"defect": "Al on Zn's site"}, "method": {"name": "HSE06 supercell at one k-point, with the atoms held where r²SCAN left them after a search in PBEsol, and corrected for its size", "program": "VASP 6.6.1, with our DFT code for the band gap and the permittivities, and pydefect 0.10.1 for the correction"}, "notes": ["Charges from +1 to −1 were calculated, in a supercell of 92 atoms whose images lie 11.6 Å apart. There, at one mean-value k-point, away from Γ, VASP relaxed twelve defect structures with PBEsol, and then, with r²SCAN, the best at each charge that the defect held. A relaxation stops, often at its first step in the second functional, once it is predicted to gain under 4 meV more in the first or 8 meV in the second, and that gain is counted. One that runs out of steps may have up to 50 meV left. The size correction (after Kumagai and Oba) uses a static permittivity of 8.1.", "Only the nearest neighbours are listed, so longer bonds may be left out.", "The remaining notes are on the crystal's structure and ground state.", "The gap in r²SCAN is typically 20 to 30% too narrow, by our tests."], "caution": "Some of these results are doubtful; see the notes after them.", "structure": {"cell": {"a": 8.176}, "sites": [["Zn", "8c", 0.1658, 0.1658, 0.1658], ["P", "12d", 0.25, 0.5, 0], ["N", "24g", 0.1401, 0.1401, 0.41], ["S", "2a", 0, 0, 0]], "relaxed_in": "r²SCAN", "starting_structure": "a calculated one from the Materials Project"}, "values": {"host_band_gap_eV": 5.83, "stable_charges": null, "transition_levels": [{"charges": "+1/-1", "above_valence_band_eV": null, "below_conduction_band_eV": null}]}, "ground_state": {"method": "r²SCAN", "program": "our DFT code", "energy_above_hull_meV_per_atom": 0, "magnetic_order": "none"}, "notes_on_the_results": {"notes": ["VASP then ran HSE06 on three of the defect's structures and on the perfect cell, with the atoms held. Those are the states that were stable in r²SCAN or might become so, and the hybrid hasn't tested any other charge. The valence-band top is the perfect cell's highest level, moved by r²SCAN's step from its k-point to the true top, and the gap of 5.8 eV is HSE06's by our DFT code.", "As the Fermi level rises through the gap, the defect's charge seems to go from +1 to −1. (+1/−1) isn't settled: at a charge of 0, the study in r²SCAN, with self-interaction taken out, traps its electron, and the hybrid binds it less than that study does, and by under 0.6 eV if at all, on a structure from that study. Whatever that state's energy, the charges +1 and −1 cross 5.00 eV above the valence-band top and 0.83 eV below the conduction-band bottom, so the donor level is at least that deep. The charge of −1 may not be stable at all, since the state at a charge of 0 may lie lower.", "Counting from the valence-band top, the study from r²SCAN's energies, in the same gap, has (+1/0) at 4.97 eV; (0/−1) at 5.05 eV. That study's energy at a charge of 0 isn't plain r²SCAN's, whose self-interaction tends to spread a carrier. The trapped electron's energy is taken from its orbital, as calculated in the same structure without that carrier.", "At a charge of +1, it has 3 N at 1.90 Å and 1 S at 2.34 Å, where Zn had 3 N at 2.02 Å and 1 S at 2.35 Å. At a charge of −1, it has 3 N at 1.97 Å, where Zn had 3 N at 2.02 Å and 1 S at 2.35 Å (of which 1 S is now 4.13 Å away), and lies 1.7 Å off the site.", "With self-interaction taken out, the study in r²SCAN traps an electron 0.85 eV from the conduction-band bottom, at a charge of 0. Methods can differ by half an eV or more on such a carrier, even on one structure.", "These further numbers aren't settled. A state at a charge of 0 isn't counted, since a carrier is bound less than in r²SCAN with its self-interaction taken out. If it is counted, then by HSE06's own states, at +1, 0 and −1, the metastable (+1/0) lies 0.44 eV below the conduction-band bottom.", "HSE06 often makes so wide a gap too narrow, by a few tenths of an eV or, in the widest, by over 2 eV, so levels may lie further from one edge or both than is given, and one just inside the true gap may be missed."], "on_the_method": {"known_error": "Twenty donors' levels were 0.13 eV from measured ones on average, but the eight deeper than 0.1 eV were 0.3 off and the worst 1.2."}}, "run_times": {"this_property": ["Our DFT code, r²SCAN single point (23 atoms, 32 k-points): 10 s on 4 vCPUs (AMD EPYC).", "Our DFT code, HSE06 single point with band energies (23 atoms, 3×3×3 k-mesh, bands at 4 k-points): 62 s on 16 vCPUs (AMD EPYC).", "Our DFT code, r²SCAN single point with band energies (23 atoms, 4×4×4 k-mesh, bands at 4 k-points): 13 s on 4 vCPUs (AMD EPYC).", "Our DFT code, r²SCAN DFPT Γ-point phonons, permittivity and Born charges with their ground state (23 atoms, 32 k-points, further k-points of its own for the field's response): 43 s on 16 vCPUs (AMD EPYC).", "pydefect, finite-size charge corrections, 20 runs: 2 s each on 4 vCPUs, summing to 40 s.", "Its runs, timed or not, include those on the perfect crystal, and the semilocal search for the defect's structures."]}}